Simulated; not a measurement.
{"title": "SiH₂Cl₂(g) → SiH₂Cl* + Cl*, at neighbouring atoms of two dimers in one row (bare Si and bare Ge) on otherwise H-covered Si(001)-2×1", "sort": "dissociative adsorption", "process": "epitaxy on Si from the vapour, or its doping, pretreatment or contamination", "equation": "SiH₂Cl₂(g) → SiH₂Cl* + Cl*", "surface": "H-covered Si(001)-2×1: rows of dimers, eight to a cell. Each dangling bond bears H, except at the reacting site. The site is neighbouring atoms of two dimers in one row (Si and Ge), which are bare. What it costs to uncover a site isn't counted. In the equation, * marks a group on the surface.", "molecules": ["dichlorosilane"], "series": [{"series": "dissociative adsorption, as the reaction changes (crystal: Si; face: (001)-2×1; cover of the other sites: H; at neighbouring atoms of two dimers in one row (bare Si and bare Ge))", "what_changes": "the reaction", "here": "SiH₂Cl₂(g) → SiH₂Cl* + Cl*"}, {"series": "dissociative adsorption, as the site changes (reaction: SiH₂Cl₂(g) → SiH₂Cl* + Cl*; crystal: Si; face: (001)-2×1; cover of the other sites: H; site's atoms: Si and Ge)", "what_changes": "the site", "here": "at neighbouring atoms of two dimers in one row (bare Si and bare Ge)"}, {"series": "dissociative adsorption, as the site's atoms change (reaction: SiH₂Cl₂(g) → SiH₂Cl* + Cl*; crystal: Si; face: (001)-2×1; cover of the other sites: H; site: neighbouring atoms of two dimers in one row)", "what_changes": "the site's atoms", "here": "at neighbouring atoms of two dimers in one row (bare Si and bare Ge)"}], "method": {"slab": "The slab has 7 atomic layers, and was built at the bulk's r²SCAN+rVV10 lattice constants. Its lowest two layers are held, as is the underside's ending of H. The top's reconstruction and cover were chosen, and weren't tested against others. For this record DFT relaxed all but the 64 held atoms of the slab's 158 (GeSi₁₁₁H₄₆), in a periodic cell of 15.37 by 15.37 Å at 90° (2.36 nm²) that is 27.5 Å high.", "dft": "Plane-wave PAW DFT in our DFT code, with a cutoff of 510 eV (around which the plane waves fade out), the single k-point (0.25, 0.25), Gaussian smearing of 0.02 eV and a dipole correction. Each gas is one molecule in a box, at the same cutoff. Structures were converged on r²SCAN+rVV10's own forces, to 0.03 eV/Å unless a doubt says otherwise, by our optimiser, in which a learned potential only chooses the next point. Each energy is then a single point with a search for lower electronic states, magnetic ones included. The values in HSE06-D3(BJ), rev-vdW-DF2 and RPBE are such single points on r²SCAN+rVV10's structures, and not those methods' own minima or saddles. RPBE has no dispersion term, so can put a state that dispersion binds, as it does a large adsorbed molecule, far too high.", "search": "Paths were searched with the potential PET-MAD (PET-MAD-S 1.6, learned from r²SCAN without spin), with D3(BJ) added. From 2 choices of reacting atoms it relaxed 103 poses with the bonds half made, tried to climb from 19 of them to saddles, and drove the bonds from 10 other starts, and found 9 paths, repeats included. The choices were of these sorts: SiH₂Cl goes to the Si atom and Cl to the Ge atom; SiH₂Cl goes to the Ge atom and Cl to the Si atom. DFT puts this surface lowest with opposed spins on its two bare atoms, but the potential knows no spin and searched on the closed shell's structure, so a radical's route could have been missed. 6 of the lowest paths were then tried in DFT. The record gives one that runs downhill from the gas if there is one, and otherwise the lowest, preferring those without side reactions. Each saddle has a negative curvature in DFT, and was followed down on both sides. A lower path, or another reaction altogether, may exist. Any barrier between the gas and the path's start wasn't searched for in DFT.", "zero_point_terms": "They are harmonic, from the vibrations of 14 atoms at and around the reacting bonds, with all the others held. Each is for r²SCAN+rVV10's own states, and needn't suit a method whose value is between others."}, "known_errors": ["This sort of step missed our check against measurements. Against 3 measured activation energies of hydrides' and HCl's sticking on Si(001) and Ge(001), with zero-point terms added and the lowest of our mechanisms for each, r²SCAN+rVV10 was off by 0.33 eV on average (98% of their mean size), and too low in each. On the same structures the error was 0.26 eV (77%) in HSE06-D3(BJ), 0.21 eV (62%) in rev-vdW-DF2, 0.19 eV (57%) in RPBE. An apparent activation energy of sticking is only a rough measure of the saddle's energy from the gas.", "In 94 random steps of this kind, a second search with two to four times the tries found a path more than 0.1 eV lower, or one with no barrier, in 6, where barriers averaged 1.0 eV. Six slower ones hadn't ended, and neither search can find a mechanism that wasn't among its routes.", "On our structures, mostly of non-metals, VASP's single points repeated 133 of r²SCAN+rVV10's barriers to 0.008 eV on average (1% of their mean size), and 159 reaction energies to 0.012 eV (1%). A finer k-mesh moved such values by under 0.01 eV on average (under 1%), and by 0.17 eV at most.", "Energies are electronic ones, extrapolated to no smearing, with no zero-point, thermal or entropy terms and no spin–orbit coupling. They hold for this slab and coverage, and the slab's size wasn't varied for this case."], "reacting_bonds": {"site_and_mechanism": "SiH₂Cl goes to the Ge atom and Cl to the Si atom", "bonds_to_form": ["Si159–Ge15", "Cl160–Si11"], "bonds_to_break": ["Si159–Cl160"]}, "outcome": "One saddle was found on the path.", "values": [{"quantity": "barrier", "definition": "The energy of the saddle less that of the path's start.", "eV": {"r²SCAN+rVV10": 0.08, "HSE06-D3(BJ)": 0.07, "rev-vdW-DF2": 0.14, "RPBE": 0.19}, "agreement": "The slab's 3 methods with dispersion span 0.07 eV.", "zero_point_term_to_add_eV": {"r²SCAN+rVV10": -0.02}}, {"quantity": "saddle's energy from the gas", "definition": "The energy of the saddle less that of the reactants apart. It's negative where the saddle lies below the gas's level.", "eV": {"r²SCAN+rVV10": -0.35, "HSE06-D3(BJ)": -0.54, "rev-vdW-DF2": -0.5, "RPBE": 0.24}, "agreement": "The slab's 3 methods with dispersion agree on the sign, and span 0.19 eV, or 54% of r²SCAN+rVV10's value. RPBE, without dispersion, has the opposite sign to r²SCAN+rVV10.", "zero_point_term_to_add_eV": {"r²SCAN+rVV10": -0.01}}, {"quantity": "reverse barrier", "definition": "The energy of the saddle less that of the path's end.", "eV": {"r²SCAN+rVV10": 1.9, "HSE06-D3(BJ)": 1.92, "rev-vdW-DF2": 1.71, "RPBE": 1.8}, "agreement": "The slab's 3 methods with dispersion span 0.21 eV, or 11% of r²SCAN+rVV10's value.", "zero_point_term_to_add_eV": {"r²SCAN+rVV10": -0.03}}, {"quantity": "largest rise", "definition": "Each method's own largest rise from one state to a later one, between the reactants and the products, among the states that it calculated. In r²SCAN+rVV10 it's from the path's start to the saddle.", "eV": {"r²SCAN+rVV10": 0.08, "HSE06-D3(BJ)": 0.07, "rev-vdW-DF2": 0.14, "RPBE": 0.24}, "agreement": "The slab's 3 methods with dispersion span 0.07 eV.", "zero_point_term_to_add_eV": {"r²SCAN+rVV10": -0.02}}, {"quantity": "adsorption energy", "definition": "The energy of the path's start less that of the reactants apart. It's negative where the gas binds, before it reacts. Only places near the reacting sites were searched.", "eV": {"r²SCAN+rVV10": -0.43, "HSE06-D3(BJ)": -0.61, "rev-vdW-DF2": -0.64, "RPBE": 0.04}, "agreement": "The slab's 3 methods with dispersion agree on the sign, and span 0.21 eV, or 49% of r²SCAN+rVV10's value. RPBE, without dispersion, has the opposite sign to r²SCAN+rVV10.", "zero_point_term_to_add_eV": {"r²SCAN+rVV10": 0.01}}, {"quantity": "reaction energy", "definition": "The energy of the path's end less that of the reactants apart. It's negative where the step releases energy. The product is the minimum in which this path ends, and may not be the lowest.", "eV": {"r²SCAN+rVV10": -2.24, "HSE06-D3(BJ)": -2.46, "rev-vdW-DF2": -2.21, "RPBE": -1.56}, "agreement": "The slab's 3 methods with dispersion agree on the sign, and span 0.25 eV, or 11% of r²SCAN+rVV10's value. RPBE, without dispersion, has the same sign as r²SCAN+rVV10.", "zero_point_term_to_add_eV": {"r²SCAN+rVV10": 0.02}}, {"quantity": "reaction energy to the lowest product found", "definition": "The same equation's energy, to the lowest product of a separate search over sites and conformers, which a learned potential proposed and DFT relaxed. No path to that product was calculated. This case's series take this value. Its route or site, before it relaxed: SiH₂Cl goes to the Ge atom and Cl to the Si atom. In it Si11 is bonded to Cl160, Si23, Si27 and Si12; Ge15 is bonded to Si159, Si27, Si31 and Si16; Si159 is bonded to H163, H162, Cl161 and Ge15; Cl160 is bonded to Si11.", "eV": {"r²SCAN+rVV10": -2.36, "HSE06-D3(BJ)": -2.59, "rev-vdW-DF2": -2.33, "RPBE": -1.61}, "agreement": "The slab's 3 methods with dispersion agree on the sign, and span 0.26 eV, or 11% of r²SCAN+rVV10's value. RPBE, without dispersion, has the same sign as r²SCAN+rVV10."}], "rate_constants": {"about": "log₁₀ of rates in s⁻¹ over one saddle at one site, by harmonic transition-state theory. Each takes its method's energies, and r²SCAN+rVV10's quantum vibrations of the atoms that the zero-point terms cover, with those under 50 cm⁻¹ raised to that. The spread is that of the methods with dispersion. It isn't the whole error, since tunnelling, other paths, anharmonic motion and the other atoms' entropy are left out. None is given where a barrier is too low for the theory, or from a molecule that the method binds by under 3kT. They haven't been checked against measurements, and aren't rates of growth or etching.", "tables": [{"of": "From the gas over the saddle. It's for a free site and an ideal gas at 1 Torr, and holds while adsorbed molecules mostly desorb again. None is given where they would mostly fill the site.", "rates": [{"celsius": 400, "log10_per_second": {"r²SCAN+rVV10": 3.3, "HSE06-D3(BJ)": null, "rev-vdW-DF2": 4.5, "RPBE": -1.0}}, {"celsius": 600, "log10_per_second": {"r²SCAN+rVV10": 2.9, "HSE06-D3(BJ)": 4.0, "rev-vdW-DF2": 3.8, "RPBE": -0.4}, "spread_in_decades": 1.1}, {"celsius": 800, "log10_per_second": {"r²SCAN+rVV10": 2.7, "HSE06-D3(BJ)": 3.6, "rev-vdW-DF2": 3.4, "RPBE": 0.0}, "spread_in_decades": 0.9}, {"celsius": 1000, "log10_per_second": {"r²SCAN+rVV10": 2.6, "HSE06-D3(BJ)": 3.4, "rev-vdW-DF2": 3.2, "RPBE": 0.3}, "spread_in_decades": 0.8}]}, {"of": "From the path's start over the saddle. The molecule can desorb instead, so this doesn't rank gases by how readily they react.", "rates": [{"celsius": 400, "log10_per_second": {"r²SCAN+rVV10": 11.4, "HSE06-D3(BJ)": 11.5, "rev-vdW-DF2": 11.0, "RPBE": null}, "spread_in_decades": 0.5}, {"celsius": 600, "log10_per_second": {"r²SCAN+rVV10": 11.5, "HSE06-D3(BJ)": 11.6, "rev-vdW-DF2": 11.2, "RPBE": null}, "spread_in_decades": 0.4}, {"celsius": 800, "log10_per_second": {"r²SCAN+rVV10": 11.6, "HSE06-D3(BJ)": 11.7, "rev-vdW-DF2": 11.3, "RPBE": null}, "spread_in_decades": 0.4}, {"celsius": 1000, "log10_per_second": {"r²SCAN+rVV10": 11.6, "HSE06-D3(BJ)": 11.7, "rev-vdW-DF2": 11.4, "RPBE": null}, "spread_in_decades": 0.3}]}, {"of": "Backwards from the path's end over the saddle.", "rates": [{"celsius": 400, "log10_per_second": {"r²SCAN+rVV10": -1.7, "HSE06-D3(BJ)": -1.9, "rev-vdW-DF2": -0.3, "RPBE": -1.0}, "spread_in_decades": 1.6}, {"celsius": 600, "log10_per_second": {"r²SCAN+rVV10": 1.5, "HSE06-D3(BJ)": 1.4, "rev-vdW-DF2": 2.6, "RPBE": 2.1}, "spread_in_decades": 1.2}, {"celsius": 800, "log10_per_second": {"r²SCAN+rVV10": 3.6, "HSE06-D3(BJ)": 3.4, "rev-vdW-DF2": 4.4, "RPBE": 4.0}, "spread_in_decades": 1.0}, {"celsius": 1000, "log10_per_second": {"r²SCAN+rVV10": 5.0, "HSE06-D3(BJ)": 4.9, "rev-vdW-DF2": 5.7, "RPBE": 5.4}, "spread_in_decades": 0.8}]}]}, "notes": ["The first path began above the adsorbed complex, and had its top at -0.18 eV from the reactants apart in r²SCAN+rVV10. So the potential also drove the step's bonds from that complex, and DFT tried the lowest of those paths. This record gives the second path. The first's last energy is -1.92 eV."], "states": {"about": "All of these are r²SCAN+rVV10's, unless a key names another method. An atom's number is its place in the cell, and a bonded neighbour is any atom within about 1.3 times the sum of the covalent radii, which at a saddle can be a mere contact. Energies count from the surface before the step, with any arriving gas far away. An imaginary wavenumber is from DFT's curvature along a direction that the optimiser's model gave, so its size is a lower limit. Stiff vibrations are the harmonic ones above 1300 cm⁻¹, of the atoms around the reacting bonds alone. Bader's charges are left out where their basins were doubtful, and on a slab with covalent bonds between like atoms, where their signs can mislead. Löwdin's are on another scale, and are too positive by the electrons that their orbitals miss, as their mean shows. Atoms' moments are Hirshfeld's. A slab's gap and edges are those of the whole thin slab at its k-points, surface states and underside included, so they aren't the material's own. Those points omit Γ, so they can overstate even the slab's gap, and serve only to compare states. Where a molecule has no bound empty level, its LUMO is a state of its box. The dipole is the whole cell's, and is positive where its positive end is on top.", "in_order": [{"state": "the surface before the step", "is": "a minimum", "stiff_vibrations_per_cm": [2157, 2160], "bonded_neighbours_Å": {"Si11": "Si27 2.33, Si23 2.33, Si12 2.40", "Ge15": "Si31 2.39, Si27 2.39, Si16 2.46"}, "loewdin_charges_e": {"Si11": 0.03, "Ge15": -0.05, "mean of all atoms": 0.04}, "moments_muB": {"cell": 0.0, "Si11": 0.56, "Ge15": -0.52}, "gap_eV": {"r²SCAN+rVV10": 1.06, "HSE06-D3(BJ)": 1.41}, "band_edges_from_the_vacuum_eV": {"r²SCAN+rVV10": {"highest_filled": -5.13, "lowest_empty": -4.07}, "HSE06-D3(BJ)": {"highest_filled": -5.3, "lowest_empty": -3.88}}, "dipole_e_Å": 0.19}, {"state": "the arriving gas", "is": "a molecule of SiH₂Cl₂", "lengths_Å": {"Si159–Cl160": 2.04}, "stiff_vibrations_per_cm": [2268, 2280], "bonded_neighbours_Å": {"Si159": "H162 1.47, H163 1.47, Cl160 2.04, Cl161 2.04", "Cl160": "Si159 2.04"}, "loewdin_charges_e": {"Si159": 0.97, "Cl160": -0.24, "mean of all atoms": 0.07}, "homo_lumo_gap_eV": {"r²SCAN+rVV10": 7.38, "HSE06-D3(BJ)": 8.03}}, {"state": "the path's start", "is": "a minimum", "energy_eV": -0.43, "lengths_Å": {"Si159–Ge15": 3.57, "Cl160–Si11": 2.58, "Si159–Cl160": 2.12}, "stiff_vibrations_per_cm": [2136, 2158, 2283, 2329], "bonded_neighbours_Å": {"Si11": "Si27 2.31, Si23 2.33, Si12 2.40, Cl160 2.58", "Ge15": "Si27 2.44, Si31 2.46, Si16 2.51", "Si159": "H163 1.46, H162 1.47, Cl161 2.04, Cl160 2.12", "Cl160": "Si159 2.12, Si11 2.58"}, "loewdin_charges_e": {"Si11": 0.24, "Ge15": -0.28, "Si159": 0.92, "Cl160": -0.12, "mean of all atoms": 0.04}, "gap_eV": {"r²SCAN+rVV10": 1.3, "HSE06-D3(BJ)": 1.66}, "dipole_e_Å": 0.35}, {"state": "the saddle", "is": "a saddle", "energy_eV": -0.35, "lengths_Å": {"Si159–Ge15": 2.84, "Cl160–Si11": 2.37, "Si159–Cl160": 2.2}, "angles_deg": {"Cl160–Si159–Ge15": 92, "Si159–Cl160–Si11": 115}, "imaginary_wavenumber_per_cm": 49, "stiff_vibrations_per_cm": [2143, 2161, 2197, 2286], "bonded_neighbours_Å": {"Si11": "Si27 2.32, Si23 2.35, Si12 2.40, Cl160 2.37", "Ge15": "Si27 2.42, Si31 2.46, Si16 2.48, Si159 2.84", "Si159": "H163 1.47, H162 1.47, Cl161 2.11, Cl160 2.20, Ge15 2.84", "Cl160": "Si159 2.20, Si11 2.37"}, "loewdin_charges_e": {"Si11": 0.26, "Ge15": -0.24, "Si159": 0.82, "Cl160": -0.08, "mean of all atoms": 0.04}, "gap_eV": {"r²SCAN+rVV10": 1.67, "HSE06-D3(BJ)": 2.08}, "dipole_e_Å": 0.09}, {"state": "the path's end", "is": "a minimum", "energy_eV": -2.24, "lengths_Å": {"Si159–Ge15": 2.38, "Cl160–Si11": 2.08, "Si159–Cl160": 4.56}, "stiff_vibrations_per_cm": [2160, 2164, 2199, 2218], "bonded_neighbours_Å": {"Si11": "Cl160 2.08, Si23 2.35, Si27 2.36, Si12 2.41", "Ge15": "Si159 2.38, Si27 2.40, Si31 2.40, Si16 2.45", "Si159": "H163 1.48, H162 1.48, Cl161 2.06, Ge15 2.38", "Cl160": "Si11 2.08"}, "loewdin_charges_e": {"Si11": 0.37, "Ge15": -0.13, "Si159": 0.66, "Cl160": -0.24, "mean of all atoms": 0.04}, "gap_eV": {"r²SCAN+rVV10": 1.97, "HSE06-D3(BJ)": 2.42}, "dipole_e_Å": 0.01}]}, "structures": {"about": "Positions in Å of the reacting groups and the atoms that hold them, with the vacuum along +z. The slab is periodic in its plane, so two bonded atoms may be printed a cell apart. The minima and saddles are r²SCAN+rVV10's.", "the path's start": "Si11 8.48 7.75 14.64; Si12 10.86 7.71 14.94; Ge15 8.29 11.54 15.37; Si16 10.77 11.54 15.03; Si23 7.76 5.72 13.74; Si27 7.78 9.77 13.76; Si31 7.81 13.38 13.82; Si159 6.43 9.39 17.55; Cl160 7.79 7.83 17.12; Cl161 5.08 8.60 18.87; H162 5.75 9.71 16.28; H163 7.19 10.44 18.22", "the saddle": "Si11 8.47 7.78 14.71; Si12 10.86 7.71 14.94; Ge15 8.33 11.44 15.27; Si16 10.80 11.52 15.01; Si23 7.76 5.74 13.80; Si27 7.82 9.73 13.65; Si31 7.80 13.37 13.84; Si159 6.68 10.14 17.18; Cl160 7.78 8.24 16.94; Cl161 5.25 9.35 18.51; H162 5.80 10.35 16.02; H163 7.42 10.98 18.14", "the path's end": "Si11 8.42 7.64 14.96; Si12 10.83 7.68 14.98; Ge15 8.37 11.54 15.04; Si16 10.82 11.54 15.01; Si23 7.80 5.74 13.74; Si27 7.77 9.59 13.79; Si31 7.80 13.47 13.73; Si159 7.31 12.03 17.12; Cl160 7.72 7.49 16.91; Cl161 6.24 10.48 17.95; H162 6.34 13.12 16.87; H163 8.31 12.48 18.12"}, "run_times": ["relaxations with the learned potential PET-MAD and D3(BJ) (158 atoms): 27 s on 8 vCPUs (Intel Xeon).", "r²SCAN+rVV10 relaxation in our DFT code, with the learned potential PET-MAD choosing the steps, 12 runs (158 to 163 atoms): 55 to 924 s each on 16 vCPUs (AMD EPYC, Intel Xeon).", "r²SCAN+rVV10 single point in our DFT code, with a search for lower electronic states, 17 runs (158 to 163 atoms): 121 to 610 s each on 16 vCPUs (AMD EPYC, Intel Xeon).", "search for the step's paths with the learned potential PET-MAD and D3(BJ) (163 atoms): 4,048 s on 16 vCPUs (AMD EPYC).", "r²SCAN+rVV10 relaxation of a molecule in our DFT code, with the learned potential PET-MAD choosing the steps (5 atoms): 17 s on 8 vCPUs (AMD EPYC).", "r²SCAN+rVV10 single point of a molecule in our DFT code, with a search for lower electronic states (5 atoms): 21 s on 8 vCPUs (AMD EPYC).", "r²SCAN+rVV10 search for saddles and their ends in our DFT code, with the learned potential PET-MAD choosing the steps, 3 runs (163 atoms): 1,264 to 10,200 s each on 16 vCPUs (AMD EPYC, Intel Xeon, Intel Xeon 6975P-C).", "search for the lowest product with the learned potential PET-MAD and D3(BJ) (163 atoms): 223 s on 16 vCPUs (Intel Xeon).", "rev-vdW-DF2 single point in our DFT code, with a search for lower electronic states, 2 runs (158 to 163 atoms): 228 to 299 s each on 16 vCPUs (AMD EPYC, Intel Xeon).", "RPBE single point in our DFT code, with a search for lower electronic states, 2 runs (158 to 163 atoms): 155 to 199 s each on 16 vCPUs (AMD EPYC, Intel Xeon).", "HSE06-D3(BJ) single point in our DFT code, with a search for lower electronic states, 2 runs (158 to 163 atoms): 729 to 840 s each on 16 vCPUs (AMD EPYC, Intel Xeon).", "a run of our DFT code that needed more memory (163 atoms): 987 s on 16 vCPUs (AMD EPYC).", "ωB97M-V single point in our DFT code, with a search for lower electronic states (163 atoms): 3,370 s on 32 vCPUs (AMD EPYC 9755).", "rev-vdW-DF2 single point of a molecule in our DFT code, with a search for lower electronic states (5 atoms): 11 s on 8 vCPUs (AMD EPYC).", "RPBE single point of a molecule in our DFT code, with a search for lower electronic states (5 atoms): 7 s on 8 vCPUs (AMD EPYC).", "HSE06-D3(BJ) single point of a molecule in our DFT code, with a search for lower electronic states (5 atoms): 16 s on 8 vCPUs (AMD EPYC).", "rev-vdW-DF2 single points on 3 structures in our DFT code, with a search for lower electronic states, 2 runs (163 atoms): 273 to 460 s each on 16 vCPUs (AMD EPYC).", "RPBE single points on 3 structures in our DFT code, with a search for lower electronic states, 2 runs (163 atoms): 240 to 578 s each on 16 vCPUs (AMD EPYC).", "HSE06-D3(BJ) single points on 3 structures in our DFT code, with a search for lower electronic states (163 atoms): 2,662 s on 16 vCPUs (AMD EPYC).", "r²SCAN+rVV10 force constants by finite differences in our DFT code, 7 runs (158 to 163 atoms): 1,183 to 9,714 s each on 16 vCPUs (AMD EPYC, Intel Xeon).", "r²SCAN+rVV10 force constants by finite differences in our DFT code (5 atoms): 58 s on 8 vCPUs (AMD EPYC).", "search for paths from the adsorbed complex with the learned potential PET-MAD and D3(BJ) (163 atoms): 2,365 s on 16 vCPUs (AMD EPYC).", "r²SCAN+rVV10 search for a saddle in our DFT code, with the learned potential PET-MAD choosing the steps, 2 runs (163 atoms): 348 to 504 s each on 16 vCPUs (AMD EPYC).", "HSE06-D3(BJ) single points on 3 structures in our DFT code, with a search for lower electronic states (163 atoms): 66 s on one H100."]}